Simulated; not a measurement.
{"formula": "Ni3In2S2", "space_group": "R-3m", "property": "surface energy and work function", "of": {"face": "(0 1 -1 2)", "terminations": ["NiIn2, with S at 1.71 Å beneath it as cut", "S, with 2 Ni at 0.21 Å beneath it as cut"]}, "method": {"name": "r²SCAN on a slab", "program": "dft", "known_error": "In our r²SCAN tests, work functions were 0.2 eV too low on average and up to 0.7 (37 faces of 16 crystals), and five elements' mean surface energies within 21% of measurement; compounds' are untested."}, "notes": ["The slab has no spin, so any moment that Ni would take up at the face is left out.", "The surface stress is rough: in our test on one face of a metal, it went from 0.8 to 1.9 N/m with the mesh and the thickness.", "The cut breaks 13.6 Ni–In (2.69 to 2.73 Å), 6.8 Ni–Ni (2.69 Å), 3.4 In–S (3.01 Å) and 3.4 Ni–S (2.15 Å) bonds per nm², besides 10.2 In–S (3.19 Å) contacts, for the two new faces together.", "The slab's two sides differ, so its energy and stress are their means, and any pair of numbers is in the order of the terminations.", "The slab is bare and stoichiometric. A learned potential (PET-OMat) chose its cut and starting positions, from which r²SCAN relaxed it, with its middle held. A reconstruction may have been missed, and no other thickness was tried."], "structure": {"cell": {"a": 5.375, "c": 13.486}, "sites": [["Ni", "9d", 0.5, 0, 0.5], ["In", "3a", 0, 0, 0], ["In", "3b", 0, 0, 0.5], ["S", "6c", 0, 0, 0.277]], "relaxed_in": "r²SCAN", "starting_structure": "a calculated one from the Materials Project", "slab": {"atoms": 28, "thickness_A": 15.3, "surface_cell": {"a": 5.37, "b": 5.46, "gamma": 90.0}}}, "values": {"mean_surface_energy_J_per_m2": 0.89, "work_function_eV": [4.28, 5.31], "mean_tensile_surface_stress_averaged_over_directions_N_per_m": 0.9, "outer_atoms_move_out_from_slab_middle_A": [{"In": 0.03, "Ni": -0.12}, {"S": 0.01}]}, "ground_state": {"method": "r²SCAN", "program": "dft", "energy_above_hull_meV_per_atom": 0, "magnetic_order": "none"}, "run_times": {"this_property": ["The learned potential PET-OMat, first guess at the structure, which DFT may not use (7 atoms): 9 s on 4 vCPUs (AMD EPYC).", "The learned potential PET-OMat, screening and relaxations of candidate slabs, 3 runs (at most 112 atoms): from 47 s (1 face) to 5.6 min (12 faces) on 16 vCPUs, summing to 7.4 min.", "r²SCAN relaxation in a fixed cell, 5 runs (cell with vacuum): from 32 s (28 atoms, 49 k-points, 5 steps) to 1.8 min (56 atoms, 28 k-points, 8 steps) on 16 vCPUs (AMD EPYC), summing to 5.5 min.", "r²SCAN single point, 7 runs: from 42 s (28 atoms, 121 k-points, cell with vacuum) to 1.9 min (56 atoms, 66 k-points, cell with vacuum) on 16 vCPUs (AMD EPYC), summing to 8.8 min.", "r²SCAN single point, 3 runs (7 atoms): from 59 s (1,815 k-points) to 2.1 min (1,870 k-points) on 4 vCPUs (AMD EPYC), summing to 5.1 min.", "Together these used 6.2 vCPU-hours.", "These runs were for 5 cuts of its faces together."]}}